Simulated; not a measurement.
{"pair": "Ne–Zr", "atomic_numbers": [10, 40], "series": ["Short-range repulsion between Ne and another atom", "Short-range repulsion between Zr and another atom"], "about": "The energy of two neutral atoms as they're pushed together, over that of the separate atoms in the same method. It sets how an ion scatters and slows in plasma etching, sputtering and implantation. Each value is that of the lowest electronic state found with the nuclei at rest. A real collision can be too fast to stay in that state, and can eject electrons, and in a solid the neighbours change the last few eV.", "method": "All-electron calculations in PySCF, spin-unrestricted, with scalar relativity (spin-free X2C), Gaussian nuclei, density fitting and no spin–orbit coupling. The basis is Dyall's uncontracted all-electron triple-zeta one, to which we added even-tempered diffuse functions, and d and f functions in its gaps. It has no counterpoise correction. Of the functionals, r²SCAN is the main one, and only ωB97M-V has a term for dispersion.", "search": "At each distance r²SCAN searched the spins and the numbers of filled σ, π, δ and φ orbitals, in the like double-zeta basis, with real orbitals and the symmetry C2v. It moved one electron at a time, tried the neighbouring distances' configurations and orbitals, and tried opposite spins on the two atoms. The other methods ranked up to twelve of its configurations within 2 eV of its lowest, in that basis. Its own lowest few and each of theirs were then run in the triple-zeta basis, where each method gives its lowest. They all start from r²SCAN's orbitals, so they can miss a state that it puts higher or lacks, as where Hartree–Fock would part the two spins further, or slide into another of the same symmetry. No solution's stability was tested, so one may be a saddle point, and too high. For each free atom, up to eight within 2 eV were run in every method. A d-block atom was also run from every high-spin filling of its s and d orbitals, and of their hybrids. Under about 100 eV, Hartree–Fock then made a like search of its own for the pair, and gives the lower of its two results. MP2 and CCSD(T) weren't run on that search's states.", "correlated_methods": "CCSD(T) is unrestricted MP2 in the triple-zeta basis, plus the difference between CCSD(T) and MP2 in the double-zeta one, without its highest empty orbitals. For the pair it's the lowest over the configurations that are lowest in r²SCAN, ωB97M-V or MP2. A run with an amplitude over 0.6 has broken down, and isn't counted, for the pair or for an atom. CCSD(T) also needs the same Hartree–Fock determinant in both bases. So under 100 eV it isn't given where a jump in the difference between their MP2 correlation energies suggests otherwise, as at about 0.2% of points. MP2 and CCSD(T) correlate the outer 30 of the 50 electrons, and are given only at distances where a gap still lies between those and the rest. In MP2 tests of four heavy pairs that freeze shallow shells, that raised the repulsion by up to 4% at 20 to 110 eV, and by up to 16% at a few eV.", "formulas": "ZBL, Kr–C and Molière aren't calculations of this pair. They're the general screened Coulomb formulas that simulators of sputtering and implantation use, with the last two on Firsov's screening length, as in SDTrimSP's manual (Mutzke et al., report IPP 2019-02).", "numerical_checks": "A sample of 89 pairs was searched again, about twice as widely. Atoms with open d shells are the hardest to search, and there is one such atom in 39 of those pairs, and two in 14. Of the sample's 1845 distances, the second search was over 0.05 eV lower at 5 (at worst by 0.08 eV, for Mg–La at 2.2 Å, or 4% of its energy of 2.11 eV), and the first at 4 (at worst by 0.12 eV, for Br–Zr at 2 Å, or 7.1% of its energy of -1.67 eV). At 24 test geometries of 12 pairs, a much finer grid, exact integrals on the same density, and dropping fewer nearly dependent functions each moved r²SCAN's repulsion by at most 0.004 eV, and at most 0.7%.", "lab_check": "This sort of pair hasn't been checked against measurements, which we have only for pairs of noble gases. Pairs of noble gases missed our check against 26 curves of 14 pairs, which were fitted to the scattering of fast beams between 1954 and 1974, and mostly come from one review (Leonas, Sov. Phys. Usp. 15, 266 (1973)). At the middles of those curves, from 0.4 to 78 eV, r²SCAN's closest approach is off by a mean 5.4% (the mark was 5%, the signed mean is +3.7% and the worst 13%), CCSD(T)'s by 5.4% and the ZBL formula's by 9.7%. In its changes between pairs, of a mean 0.61 Å, r²SCAN is off by 21% (the mark was a third), with the right sign in 219 of the 222 over 0.1 Å.", "doubts": ["CCSD(T) puts the free Zr atom's configuration that is lowest in r²SCAN 0.7 eV over another. So the two methods' curves end in unlike atoms, and r²SCAN's last few eV are less sure, as are the formulas' errors against them.", "Some of these results are doubtful; see the notes after them."], "free_atoms_in_r²SCAN": {"Ne": {"spin": 0, "highest_filled_level_eV": -13.97}, "Zr": {"spin": 4, "highest_filled_level_eV": -3.19, "spin_in_other_methods": {"LDA": 2, "ωB97M-V": 2, "Hartree–Fock": 2, "MP2": 2, "CCSD(T)": 2}}}, "energies_eV": [{"distance_Å": 0.2, "r²SCAN": 7645.8, "LDA": 7632.0, "PBE0": 7643.7, "ωB97M-V": 7646.8, "Hartree–Fock": 7656.4, "ZBL": 7524.3, "Kr–C": 7513.0, "Molière": 7273.0}, {"distance_Å": 0.25, "r²SCAN": 4785.9, "LDA": 4774.8, "PBE0": 4784.2, "ωB97M-V": 4786.7, "Hartree–Fock": 4794.5, "ZBL": 4681.9, "Kr–C": 4722.6, "Molière": 4654.0}, {"distance_Å": 0.3, "r²SCAN": 3126.8, "LDA": 3117.2, "PBE0": 3125.0, "ωB97M-V": 3127.0, "Hartree–Fock": 3132.9, "MP2": 3127.9, "CCSD(T)": 3128.8, "ZBL": 3080.4, "Kr–C": 3140.4, "Molière": 3178.5}, {"distance_Å": 0.35, "r²SCAN": 2129.7, "LDA": 2121.2, "PBE0": 2128.1, "ωB97M-V": 2129.8, "Hartree–Fock": 2134.6, "MP2": 2130.2, "CCSD(T)": 2130.9, "ZBL": 2112.2, "Kr–C": 2172.8, "Molière": 2272.6}, {"distance_Å": 0.4, "r²SCAN": 1509.5, "LDA": 1501.7, "PBE0": 1508.1, "ωB97M-V": 1509.6, "Hartree–Fock": 1514.1, "MP2": 1509.9, "CCSD(T)": 1510.6, "ZBL": 1495.8, "Kr–C": 1549.0, "Molière": 1679.5}, {"distance_Å": 0.45, "r²SCAN": 1106.9, "LDA": 1099.8, "PBE0": 1105.6, "ωB97M-V": 1107.1, "Hartree–Fock": 1111.6, "MP2": 1107.2, "CCSD(T)": 1108.0, "ZBL": 1087.3, "Kr–C": 1130.9, "Molière": 1271.8}, {"distance_Å": 0.5, "r²SCAN": 830.0, "LDA": 823.6, "PBE0": 828.9, "ωB97M-V": 830.3, "Hartree–Fock": 835.0, "MP2": 830.3, "CCSD(T)": 831.2, "ZBL": 807.4, "Kr–C": 842.0, "Molière": 980.6}, {"distance_Å": 0.6, "r²SCAN": 472.5, "LDA": 467.6, "PBE0": 471.6, "ωB97M-V": 472.7, "Hartree–Fock": 476.1, "MP2": 472.1, "CCSD(T)": 472.9, "ZBL": 468.6, "Kr–C": 489.5, "Molière": 606.0}, {"distance_Å": 0.7, "r²SCAN": 270.9, "LDA": 267.5, "PBE0": 270.2, "ωB97M-V": 271.2, "Hartree–Fock": 272.7, "MP2": 270.9, "CCSD(T)": 271.3, "ZBL": 286.4, "Kr–C": 299.1, "Molière": 387.8}, {"distance_Å": 0.8, "r²SCAN": 162.1, "LDA": 159.2, "PBE0": 161.4, "ωB97M-V": 162.3, "Hartree–Fock": 163.0, "MP2": 162.2, "CCSD(T)": 162.4, "ZBL": 181.9, "Kr–C": 189.9, "Molière": 254.1}, {"distance_Å": 0.9, "r²SCAN": 102.1, "LDA": 99.44, "PBE0": 101.4, "ωB97M-V": 101.9, "Hartree–Fock": 102.8, "MP2": 102.1, "CCSD(T)": 102.0, "ZBL": 119.0, "Kr–C": 124.2, "Molière": 169.4}, {"distance_Å": 1.0, "r²SCAN": 66.84, "LDA": 64.38, "PBE0": 66.21, "ωB97M-V": 66.59, "Hartree–Fock": 67.92, "MP2": 66.93, "CCSD(T)": 66.86, "ZBL": 79.72, "Kr–C": 83.18, "Molière": 114.4}, {"distance_Å": 1.1, "r²SCAN": 44.6, "LDA": 42.36, "PBE0": 44.11, "ωB97M-V": 44.43, "Hartree–Fock": 46.02, "MP2": 44.67, "CCSD(T)": 44.75, "ZBL": 54.5, "Kr–C": 56.71, "Molière": 78.03}, {"distance_Å": 1.2, "r²SCAN": 29.85, "LDA": 27.78, "PBE0": 29.43, "ωB97M-V": 29.68, "Hartree–Fock": 31.33, "MP2": 29.77, "CCSD(T)": 29.99, "ZBL": 37.9, "Kr–C": 39.23, "Molière": 53.68}, {"distance_Å": 1.3, "r²SCAN": 19.86, "LDA": 18.0, "PBE0": 19.5, "ωB97M-V": 19.68, "Hartree–Fock": 21.2, "MP2": 19.75, "CCSD(T)": 19.95, "ZBL": 26.78, "Kr–C": 27.44, "Molière": 37.19}, {"distance_Å": 1.4, "r²SCAN": 13.16, "LDA": 11.52, "PBE0": 12.84, "ωB97M-V": 12.96, "Hartree–Fock": 14.27, "MP2": 13.08, "CCSD(T)": 13.19, "ZBL": 19.18, "Kr–C": 19.37, "Molière": 25.92}, {"distance_Å": 1.5, "r²SCAN": 8.741, "LDA": 7.302, "PBE0": 8.457, "ωB97M-V": 8.518, "Hartree–Fock": 9.608, "MP2": 8.708, "CCSD(T)": 8.713, "ZBL": 13.92, "Kr–C": 13.78, "Molière": 18.16}, {"distance_Å": 1.6, "r²SCAN": 5.803, "LDA": 4.621, "PBE0": 5.618, "ωB97M-V": 5.631, "Hartree–Fock": 6.52, "MP2": 5.872, "CCSD(T)": 5.805, "ZBL": 10.23, "Kr–C": 9.862, "Molière": 12.77}, {"distance_Å": 1.8, "r²SCAN": 2.492, "LDA": 1.762, "PBE0": 2.419, "ωB97M-V": 2.473, "Hartree–Fock": 3.041, "MP2": 2.586, "CCSD(T)": 2.598, "ZBL": 5.701, "Kr–C": 5.124, "Molière": 6.397}, {"distance_Å": 2.0, "r²SCAN": 1.091, "LDA": 0.648, "PBE0": 1.128, "ωB97M-V": 1.139, "Hartree–Fock": 1.473, "MP2": 1.29, "CCSD(T)": 1.233, "ZBL": 3.301, "Kr–C": 2.703, "Molière": 3.243}, {"distance_Å": 2.2, "r²SCAN": 0.454, "LDA": 0.236, "PBE0": 0.5, "ωB97M-V": 0.609, "Hartree–Fock": 0.738, "MP2": 0.744, "CCSD(T)": 0.724, "ZBL": 1.973, "Kr–C": 1.442, "Molière": 1.661}, {"distance_Å": 2.4, "r²SCAN": 0.195, "LDA": 0.079, "PBE0": 0.241, "ωB97M-V": 0.362, "Hartree–Fock": 0.415, "MP2": 0.477, "CCSD(T)": 0.463, "ZBL": 1.211, "Kr–C": 0.776, "Molière": 0.858}, {"distance_Å": 2.6, "r²SCAN": 0.086, "LDA": 0.029, "PBE0": 0.128, "ωB97M-V": 0.244, "Hartree–Fock": 0.262, "MP2": 0.341, "CCSD(T)": 0.333, "ZBL": 0.759, "Kr–C": 0.421, "Molière": 0.446}, {"distance_Å": 2.8, "r²SCAN": 0.036, "LDA": 0.017, "PBE0": 0.072, "ωB97M-V": 0.174, "Hartree–Fock": 0.179, "MP2": 0.24, "CCSD(T)": 0.217, "ZBL": 0.483, "Kr–C": 0.229, "Molière": 0.233}], "closest_approach": {"about": "The turning point of a head-on collision with that energy in the centre-of-mass frame, by interpolating each method's energies.", "values": [{"energy_eV": 1, "distance_Å": {"r²SCAN": 2.02, "LDA": 1.913, "PBE0": 2.03, "ωB97M-V": 2.038, "Hartree–Fock": 2.109, "MP2": 2.087, "CCSD(T)": 2.072, "ZBL": 2.481, "Kr–C": 2.318, "Molière": 2.353}, "formulas'_errors_in_%_of_r²SCAN's_distance": {"ZBL": 22.8, "Kr–C": 14.7, "Molière": 16.5}, "of_the_methods_but_Hartree–Fock": {"spread_in_%_of_r²SCAN's_distance": 8.6, "against_ZBL": "all stop the atoms closer together"}}, {"energy_eV": 3, "distance_Å": {"r²SCAN": 1.756, "LDA": 1.69, "PBE0": 1.747, "ωB97M-V": 1.752, "Hartree–Fock": 1.804, "MP2": 1.762, "CCSD(T)": 1.763, "ZBL": 2.036, "Kr–C": 1.967, "Molière": 2.023}, "formulas'_errors_in_%_of_r²SCAN's_distance": {"ZBL": 16.0, "Kr–C": 12.0, "Molière": 15.2}, "of_the_methods_but_Hartree–Fock": {"spread_in_%_of_r²SCAN's_distance": 4.1, "against_ZBL": "all stop the atoms closer together"}}, {"energy_eV": 10, "distance_Å": {"r²SCAN": 1.467, "LDA": 1.431, "PBE0": 1.46, "ωB97M-V": 1.462, "Hartree–Fock": 1.49, "MP2": 1.466, "CCSD(T)": 1.467, "ZBL": 1.607, "Kr–C": 1.596, "Molière": 1.67}, "formulas'_errors_in_%_of_r²SCAN's_distance": {"ZBL": 9.6, "Kr–C": 8.8, "Molière": 13.9}, "of_the_methods_but_Hartree–Fock": {"spread_in_%_of_r²SCAN's_distance": 2.4, "against_ZBL": "all stop the atoms closer together"}}, {"energy_eV": 30, "distance_Å": {"r²SCAN": 1.199, "LDA": 1.182, "PBE0": 1.195, "ωB97M-V": 1.197, "Hartree–Fock": 1.211, "MP2": 1.198, "CCSD(T)": 1.2, "ZBL": 1.267, "Kr–C": 1.275, "Molière": 1.359}, "formulas'_errors_in_%_of_r²SCAN's_distance": {"ZBL": 5.7, "Kr–C": 6.3, "Molière": 13.4}, "of_the_methods_but_Hartree–Fock": {"spread_in_%_of_r²SCAN's_distance": 1.5, "against_ZBL": "all stop the atoms closer together"}}, {"energy_eV": 100, "distance_Å": {"r²SCAN": 0.905, "LDA": 0.899, "PBE0": 0.903, "ωB97M-V": 0.904, "Hartree–Fock": 0.906, "MP2": 0.905, "CCSD(T)": 0.904, "ZBL": 0.943, "Kr–C": 0.953, "Molière": 1.035}, "formulas'_errors_in_%_of_r²SCAN's_distance": {"ZBL": 4.2, "Kr–C": 5.4, "Molière": 14.4}, "of_the_methods_but_Hartree–Fock": {"spread_in_%_of_r²SCAN's_distance": 0.7, "against_ZBL": "all stop the atoms closer together"}}, {"energy_eV": 300, "distance_Å": {"r²SCAN": 0.681, "LDA": 0.679, "PBE0": 0.681, "ωB97M-V": 0.681, "Hartree–Fock": 0.682, "MP2": 0.681, "CCSD(T)": 0.681, "ZBL": 0.69, "Kr–C": 0.699, "Molière": 0.76}, "formulas'_errors_in_%_of_r²SCAN's_distance": {"ZBL": 1.3, "Kr–C": 2.7, "Molière": 11.6}, "of_the_methods_but_Hartree–Fock": {"spread_in_%_of_r²SCAN's_distance": 0.4, "against_ZBL": "all stop the atoms closer together"}}, {"energy_eV": 1000, "distance_Å": {"r²SCAN": 0.4674, "LDA": 0.4662, "PBE0": 0.4672, "ωB97M-V": 0.4674, "Hartree–Fock": 0.4682, "MP2": 0.4675, "CCSD(T)": 0.4676, "ZBL": 0.4637, "Kr–C": 0.4705, "Molière": 0.4961}, "formulas'_errors_in_%_of_r²SCAN's_distance": {"ZBL": -0.8, "Kr–C": 0.7, "Molière": 6.1}, "of_the_methods_but_Hartree–Fock": {"spread_in_%_of_r²SCAN's_distance": 0.3, "against_ZBL": "all stop the atoms farther apart"}}, {"energy_eV": 3000, "distance_Å": {"r²SCAN": 0.3052, "LDA": 0.3048, "PBE0": 0.3051, "ωB97M-V": 0.3052, "Hartree–Fock": 0.3054, "MP2": 0.3052, "CCSD(T)": 0.3052, "ZBL": 0.3034, "Kr–C": 0.306, "Molière": 0.3082}, "formulas'_errors_in_%_of_r²SCAN's_distance": {"ZBL": -0.6, "Kr–C": 0.3, "Molière": 1.0}, "of_the_methods_but_Hartree–Fock": {"spread_in_%_of_r²SCAN's_distance": 0.1, "against_ZBL": "all stop the atoms farther apart"}}]}, "momentum_transfer_cross_section": {"about": "The classical scattering integral of 1 − cos θ over the impact area, at that energy in the centre-of-mass frame, by our own quadrature. A calculated curve counts only where it's positive, so the pair's attraction is left out. The nuclear stopping is the energy that the moving atom loses to one at rest, integrated over the impact area, and so is that area times half its loss in a head-on collision. It's for the elements' mean masses, and leaves out electronic stopping.", "values": [{"energy_eV": 100, "area_Å²": {"r²SCAN": 3.09, "LDA": 3.04, "PBE0": 3.08, "ωB97M-V": 3.09, "Hartree–Fock": 3.12, "MP2": 3.09, "CCSD(T)": 3.09, "ZBL": 3.36, "Kr–C": 3.44, "Molière": 4.01}, "formulas'_errors_in_%_of_r²SCAN's_area": {"ZBL": 8.8, "Kr–C": 11.3, "Molière": 29.7}, "nuclear_stopping": {"Ne on Zr": {"energy_in_the_laboratory_eV": 122, "eV_Å²": {"r²SCAN": 112.0, "ZBL": 122.0}}, "Zr on Ne": {"energy_in_the_laboratory_eV": 552, "eV_Å²": {"r²SCAN": 506.0, "ZBL": 551.0}}}}, {"energy_eV": 300, "area_Å²": {"r²SCAN": 1.77, "LDA": 1.76, "PBE0": 1.77, "ωB97M-V": 1.77, "Hartree–Fock": 1.78, "MP2": 1.77, "CCSD(T)": 1.77, "ZBL": 1.87, "Kr–C": 1.92, "Molière": 2.28}, "formulas'_errors_in_%_of_r²SCAN's_area": {"ZBL": 5.4, "Kr–C": 8.2, "Molière": 28.5}, "nuclear_stopping": {"Ne on Zr": {"energy_in_the_laboratory_eV": 366, "eV_Å²": {"r²SCAN": 193.0, "ZBL": 203.0}}, "Zr on Ne": {"energy_in_the_laboratory_eV": 1656, "eV_Å²": {"r²SCAN": 872.0, "ZBL": 919.0}}}}, {"energy_eV": 1000, "area_Å²": {"r²SCAN": 0.896, "LDA": 0.892, "PBE0": 0.895, "ωB97M-V": 0.896, "Hartree–Fock": 0.899, "MP2": 0.896, "CCSD(T)": 0.897, "ZBL": 0.887, "Kr–C": 0.913, "Molière": 1.05}, "formulas'_errors_in_%_of_r²SCAN's_area": {"ZBL": -1.0, "Kr–C": 1.9, "Molière": 17.3}, "nuclear_stopping": {"Ne on Zr": {"energy_in_the_laboratory_eV": 1221, "eV_Å²": {"r²SCAN": 325.0, "ZBL": 321.0}}, "Zr on Ne": {"energy_in_the_laboratory_eV": 5521, "eV_Å²": {"r²SCAN": 1470.0, "ZBL": 1450.0}}}}, {"energy_eV": 3000, "area_Å²": {"r²SCAN": 0.407, "LDA": 0.406, "PBE0": 0.407, "ωB97M-V": 0.407, "Hartree–Fock": 0.408, "MP2": 0.407, "CCSD(T)": 0.408, "ZBL": 0.403, "Kr–C": 0.413, "Molière": 0.44}, "formulas'_errors_in_%_of_r²SCAN's_area": {"ZBL": -1.2, "Kr–C": 1.3, "Molière": 7.9}, "nuclear_stopping": {"Ne on Zr": {"energy_in_the_laboratory_eV": 3664, "eV_Å²": {"r²SCAN": 443.0, "ZBL": 438.0}}, "Zr on Ne": {"energy_in_the_laboratory_eV": 16562, "eV_Å²": {"r²SCAN": 2000.0, "ZBL": 1980.0}}}}]}, "electronic_states": {"about": "In r²SCAN. The screening is the energy as a share of the bare nuclei's repulsion. The spin is the excess of electrons with one spin over those with the other, or 2S. Where S² is well over S(S + 1), the determinant mixes several spin states, and its spin needn't be the true ground state's. Other methods' spins are given where their lowest configuration's differs. A dipole is positive if the second atom's end is. The next configuration's energy is over the lowest's, and is given only where one that was run lies within 1 eV. It has to differ in its numbers of σ, π, δ or φ electrons, or of doubly filled orbitals.", "values": [{"distance_Å": 0.2, "screening": 0.265, "electrons": "22 σ, 20 π, 8 δ", "spin": 0, "S²": 0.0, "highest_filled_level_eV": -5.08, "dipole_D": 2.24, "starts_tried": 4}, {"distance_Å": 0.25, "screening": 0.208, "electrons": "22 σ, 20 π, 8 δ", "spin": 0, "S²": 0.0, "highest_filled_level_eV": -5.29, "dipole_D": 2.57, "starts_tried": 5}, {"distance_Å": 0.3, "screening": 0.163, "electrons": "22 σ, 20 π, 8 δ", "spin": 0, "S²": 0.0, "highest_filled_level_eV": -5.64, "dipole_D": 3.02, "starts_tried": 5}, {"distance_Å": 0.35, "screening": 0.129, "electrons": "22 σ, 20 π, 8 δ", "spin": 0, "S²": 0.0, "highest_filled_level_eV": -5.53, "dipole_D": 3.37, "starts_tried": 5}, {"distance_Å": 0.4, "screening": 0.105, "electrons": "22 σ, 20 π, 8 δ", "spin": 0, "S²": 0.0, "highest_filled_level_eV": -5.37, "dipole_D": 3.55, "starts_tried": 5}, {"distance_Å": 0.45, "screening": 0.0865, "electrons": "22 σ, 20 π, 8 δ", "spin": 0, "S²": 0.0, "highest_filled_level_eV": -5.11, "dipole_D": 3.52, "starts_tried": 5}, {"distance_Å": 0.5, "screening": 0.0721, "electrons": "22 σ, 20 π, 8 δ", "spin": 0, "S²": 0.0, "highest_filled_level_eV": -4.51, "dipole_D": 3.13, "starts_tried": 12}, {"distance_Å": 0.6, "screening": 0.0492, "electrons": "22 σ, 20 π, 8 δ", "spin": 0, "S²": 0.0, "highest_filled_level_eV": -2.4, "dipole_D": 0.16, "spin_in_other_methods": {"Hartree–Fock": 2}, "next_configuration_eV": 0.76, "starts_tried": 15}, {"distance_Å": 0.7, "screening": 0.0329, "electrons": "23 σ, 20 π, 7 δ", "spin": 2, "S²": 2.0, "highest_filled_level_eV": -3.32, "dipole_D": 1.1, "next_configuration_eV": 0.9, "starts_tried": 19}, {"distance_Å": 0.8, "screening": 0.0225, "electrons": "23 σ, 20 π, 7 δ", "spin": 2, "S²": 2.0, "highest_filled_level_eV": -2.87, "dipole_D": 0.44, "spin_in_other_methods": {"ωB97M-V": 0, "Hartree–Fock": 4}, "next_configuration_eV": 0.4, "starts_tried": 25}, {"distance_Å": 0.9, "screening": 0.016, "electrons": "24 σ, 20 π, 6 δ", "spin": 2, "S²": 2.16, "highest_filled_level_eV": -3.72, "dipole_D": -0.04, "spin_in_other_methods": {"Hartree–Fock": 4}, "next_configuration_eV": 0.24, "starts_tried": 27}, {"distance_Å": 1.0, "screening": 0.0116, "electrons": "24 σ, 20 π, 6 δ", "spin": 2, "S²": 2.1, "highest_filled_level_eV": -3.66, "dipole_D": -0.73, "spin_in_other_methods": {"Hartree–Fock": 4}, "next_configuration_eV": 0.68, "starts_tried": 20}, {"distance_Å": 1.1, "screening": 0.00852, "electrons": "24 σ, 20 π, 6 δ", "spin": 0, "S²": 1.01, "highest_filled_level_eV": -3.91, "dipole_D": -1.7, "spin_in_other_methods": {"LDA": 2, "PBE0": 2, "ωB97M-V": 2, "Hartree–Fock": 2, "MP2": 2, "CCSD(T)": 2}, "next_configuration_eV": 0.76, "starts_tried": 20}, {"distance_Å": 1.2, "screening": 0.00622, "electrons": "24 σ, 20 π, 6 δ", "spin": 0, "S²": 1.01, "highest_filled_level_eV": -3.74, "dipole_D": -1.78, "spin_in_other_methods": {"LDA": 2, "PBE0": 2, "ωB97M-V": 2, "Hartree–Fock": 2, "MP2": 2, "CCSD(T)": 2}, "next_configuration_eV": 0.78, "starts_tried": 18}, {"distance_Å": 1.3, "screening": 0.00448, "electrons": "24 σ, 20 π, 6 δ", "spin": 0, "S²": 1.01, "highest_filled_level_eV": -3.58, "dipole_D": -1.72, "spin_in_other_methods": {"LDA": 2, "PBE0": 2, "ωB97M-V": 2, "Hartree–Fock": 2, "MP2": 2, "CCSD(T)": 2}, "next_configuration_eV": 0.79, "starts_tried": 19}, {"distance_Å": 1.4, "screening": 0.0032, "electrons": "24 σ, 20 π, 6 δ", "spin": 0, "S²": 1.01, "highest_filled_level_eV": -3.51, "dipole_D": -1.65, "spin_in_other_methods": {"LDA": 2, "PBE0": 2, "ωB97M-V": 2, "Hartree–Fock": 2, "MP2": 2, "CCSD(T)": 2}, "next_configuration_eV": 0.55, "starts_tried": 22}, {"distance_Å": 1.5, "screening": 0.00228, "electrons": "24 σ, 20 π, 6 δ", "spin": 0, "S²": 1.01, "highest_filled_level_eV": -3.49, "dipole_D": -1.6, "spin_in_other_methods": {"LDA": 2, "PBE0": 2, "ωB97M-V": 2, "Hartree–Fock": 2, "MP2": 2, "CCSD(T)": 2}, "next_configuration_eV": 0.2, "starts_tried": 25}, {"distance_Å": 1.6, "screening": 0.00161, "electrons": "24 σ, 21 π, 5 δ", "spin": 2, "S²": 2.47, "highest_filled_level_eV": -3.04, "dipole_D": -2.12, "next_configuration_eV": 0.14, "starts_tried": 20}, {"distance_Å": 1.8, "screening": 0.000779, "electrons": "24 σ, 21 π, 5 δ", "spin": 2, "S²": 2.51, "highest_filled_level_eV": -3.43, "dipole_D": -1.8, "next_configuration_eV": 0.16, "starts_tried": 27}, {"distance_Å": 2.0, "screening": 0.000379, "electrons": "23 σ, 22 π, 5 δ", "spin": 4, "S²": 6.0, "highest_filled_level_eV": -2.71, "dipole_D": -1.87, "spin_in_other_methods": {"LDA": 2, "PBE0": 2, "ωB97M-V": 2, "MP2": 2, "CCSD(T)": 2}, "next_configuration_eV": 0.09, "starts_tried": 25}, {"distance_Å": 2.2, "screening": 0.000173, "electrons": "23 σ, 22 π, 5 δ", "spin": 4, "S²": 6.0, "highest_filled_level_eV": -2.9, "dipole_D": -1.48, "spin_in_other_methods": {"LDA": 2, "ωB97M-V": 2, "MP2": 2, "CCSD(T)": 2}, "next_configuration_eV": 0.23, "starts_tried": 24}, {"distance_Å": 2.4, "screening": 8.12e-05, "electrons": "23 σ, 22 π, 5 δ", "spin": 4, "S²": 6.0, "highest_filled_level_eV": -3.02, "dipole_D": -1.17, "spin_in_other_methods": {"ωB97M-V": 2, "MP2": 2, "CCSD(T)": 2}, "next_configuration_eV": 0.21, "starts_tried": 22}, {"distance_Å": 2.6, "screening": 3.87e-05, "electrons": "23 σ, 22 π, 5 δ", "spin": 4, "S²": 6.0, "highest_filled_level_eV": -3.1, "dipole_D": -0.9, "spin_in_other_methods": {"ωB97M-V": 2, "MP2": 2, "CCSD(T)": 2}, "next_configuration_eV": 0.16, "starts_tried": 22}, {"distance_Å": 2.8, "screening": 1.74e-05, "electrons": "23 σ, 22 π, 5 δ", "spin": 4, "S²": 6.0, "highest_filled_level_eV": -3.14, "dipole_D": -0.67, "spin_in_other_methods": {"ωB97M-V": 2, "MP2": 2, "CCSD(T)": 2}, "next_configuration_eV": 0.11, "starts_tried": 22}]}, "convergence_with_the_basis": [{"distance_Å": 0.3, "r²SCAN_eV": {"double_zeta": 3144.6, "triple_zeta": 3126.8, "quadruple_zeta": 3125.1}, "triple_over_quadruple_in_%": 0.1}, {"distance_Å": 0.7, "r²SCAN_eV": {"double_zeta": 272.9, "triple_zeta": 270.9, "quadruple_zeta": 270.5}, "triple_over_quadruple_in_%": 0.2}, {"distance_Å": 1.2, "r²SCAN_eV": {"double_zeta": 30.17, "triple_zeta": 29.85, "quadruple_zeta": 29.73}, "triple_over_quadruple_in_%": 0.4}, {"distance_Å": 1.8, "r²SCAN_eV": {"double_zeta": 2.504, "triple_zeta": 2.492, "quadruple_zeta": 2.484}, "triple_over_quadruple_in_%": 0.3}], "against_VASP": {"about": "How close VASP's PAW files can come. These are other runs than those above: r²SCAN without spin and with Fermi smearing of 0.3 eV, for the pair and its atoms, so that both codes treat spin and occupations alike. The values are free energies. VASP had its PBE-made files, a cubic box of 11 Å and the stated cutoff. Its error is against PySCF with all electrons, and includes those of its frozen cores, its overlapping spheres, its cutoff and its box, and that of PySCF's basis. The box's reached 3.5% in tests with Cs, at 3 eV. VASP's error is given as a percentage only where the all-electron repulsion is over 3 eV. A null is a run that didn't converge or finish, as VASP's may not where its spheres overlap far.", "values": [{"distance_Å": 0.8, "all_electrons_eV": 161.3, "VASP_eV": {"Ne and Zr_sv at 400 eV": 160.9, "Ne_GW and Zr_sv_GW at 900 eV": 187.2}, "error_in_%": {"Ne and Zr_sv at 400 eV": -0.2, "Ne_GW and Zr_sv_GW at 900 eV": 16.1}}, {"distance_Å": 0.9, "all_electrons_eV": 101.4, "VASP_eV": {"Ne and Zr_sv at 400 eV": 106.0, "Ne_GW and Zr_sv_GW at 900 eV": 114.0}, "error_in_%": {"Ne and Zr_sv at 400 eV": 4.6, "Ne_GW and Zr_sv_GW at 900 eV": 12.5}}, {"distance_Å": 1.0, "all_electrons_eV": 66.34, "VASP_eV": {"Ne and Zr_sv at 400 eV": 70.65, "Ne_GW and Zr_sv_GW at 900 eV": 71.34}, "error_in_%": {"Ne and Zr_sv at 400 eV": 6.5, "Ne_GW and Zr_sv_GW at 900 eV": 7.5}}, {"distance_Å": 1.1, "all_electrons_eV": 44.25, "VASP_eV": {"Ne and Zr_sv at 400 eV": 46.73, "Ne_GW and Zr_sv_GW at 900 eV": 45.92}, "error_in_%": {"Ne and Zr_sv at 400 eV": 5.6, "Ne_GW and Zr_sv_GW at 900 eV": 3.8}}, {"distance_Å": 1.2, "all_electrons_eV": 29.52, "VASP_eV": {"Ne and Zr_sv at 400 eV": 30.69, "Ne_GW and Zr_sv_GW at 900 eV": 30.05}, "error_in_%": {"Ne and Zr_sv at 400 eV": 3.9, "Ne_GW and Zr_sv_GW at 900 eV": 1.8}}, {"distance_Å": 1.3, "all_electrons_eV": 19.54, "VASP_eV": {"Ne and Zr_sv at 400 eV": 20.23, "Ne_GW and Zr_sv_GW at 900 eV": 19.73}, "error_in_%": {"Ne and Zr_sv at 400 eV": 3.6, "Ne_GW and Zr_sv_GW at 900 eV": 1.0}}, {"distance_Å": 1.4, "all_electrons_eV": 12.81, "VASP_eV": {"Ne and Zr_sv at 400 eV": 13.37, "Ne_GW and Zr_sv_GW at 900 eV": 12.91}, "error_in_%": {"Ne and Zr_sv at 400 eV": 4.4, "Ne_GW and Zr_sv_GW at 900 eV": 0.8}}, {"distance_Å": 1.5, "all_electrons_eV": 8.322, "VASP_eV": {"Ne and Zr_sv at 400 eV": 8.757, "Ne_GW and Zr_sv_GW at 900 eV": 8.393}, "error_in_%": {"Ne and Zr_sv at 400 eV": 5.2, "Ne_GW and Zr_sv_GW at 900 eV": 0.9}}, {"distance_Å": 1.6, "all_electrons_eV": 5.362, "VASP_eV": {"Ne and Zr_sv at 400 eV": 5.625, "Ne_GW and Zr_sv_GW at 900 eV": 5.405}, "error_in_%": {"Ne and Zr_sv at 400 eV": 4.9, "Ne_GW and Zr_sv_GW at 900 eV": 0.8}}, {"distance_Å": 1.8, "all_electrons_eV": 2.202, "VASP_eV": {"Ne and Zr_sv at 400 eV": 2.26, "Ne_GW and Zr_sv_GW at 900 eV": 2.209}}, {"distance_Å": 2.0, "all_electrons_eV": 0.935, "VASP_eV": {"Ne and Zr_sv at 400 eV": 0.956, "Ne_GW and Zr_sv_GW at 900 eV": 0.933}}]}, "notes_on_the_results": {"doubts": ["At 0.9, 1 Å a coupled-cluster amplitude is over 0.25, so one determinant describes the pair poorly, and MP2 and CCSD(T) are less sure there."]}, "run_times": ["a free atom's levels in PySCF, in r²SCAN and then Hartree–Fock, to choose its frozen core, 2 runs (1 atoms): 2 to 7 s each on 16 vCPUs (AMD EPYC).", "all-electron runs of a free atom in PySCF: a search of its configurations in r²SCAN, and then LDA, PBE0, ωB97M-V, Hartree–Fock, MP2 and CCSD(T), 2 runs (1 atoms): 15 to 186 s each on 16 vCPUs (AMD EPYC, Intel Xeon).", "all-electron runs of the pair at each distance in PySCF: a search of its configurations in r²SCAN, and then LDA, PBE0, ωB97M-V, Hartree–Fock, MP2 and CCSD(T) (2 atoms): 4,049 s on 32 vCPUs (AMD EPYC).", "a search of the pair's configurations, in all-electron Hartree–Fock in PySCF (2 atoms): 979 s on 16 vCPUs (AMD EPYC).", "all-electron runs of a free atom in PySCF, from each high-spin filling of its s and d orbitals: r²SCAN, LDA, PBE0, ωB97M-V, Hartree–Fock, MP2 and CCSD(T) (1 atoms): 259 s on 16 vCPUs (AMD EPYC).", "all-electron r²SCAN single points without spin in PySCF, of the pair and its atoms (2 atoms): 33 s on 16 vCPUs (AMD EPYC)."]}